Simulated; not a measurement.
{"formula": "BaMnIrO6", "space_group": "P312", "property": "magnetic ground state among collinear orders", "method": {"name": "r²SCAN+U (U = 1.7 eV on Mn)", "program": "dft", "known_error": "On oxides and halides with a U in our tests, it told rightly whether a magnet has a net moment or is an antiferromagnet in 158 of 184, missed measured ordered moments by 0.3 μB on average, and gave an order to 10 of 11 that really have none. Its competing phases and elements may have used one too. Put on one zero, their energies agreed within 0.13 meV per atom in nine of ten, but about one magnetic run in fifty ended in another state."}, "notes": ["The moments are spins alone, and a site's is that within a sphere whose radius is about 0.4 of its atom's shortest bond. That holds only a third to three quarters of a 4d or 5d ion's spin.", "The values with spin–orbit coupling rest on a further run, with no atom moved and the spins started along c. All the others leave it out.", "The magnetic orders were compared without spin–orbit coupling, which is strong on Ir, and can change which is lowest."], "caution": "Some of these results are doubtful; see the notes after them.", "structure": {"cell": {"a": 5.111, "c": 5.752}, "sites": [["Ba", "1a", 0, 0, 0], ["Mn", "1d", "1/3", "2/3", 0.5], ["Ir", "1f", "2/3", "1/3", 0.5], ["O", "6l", 0.0043, 0.384, 0.6838]], "relaxed_in": "r²SCAN+U (U = 1.7 eV on Mn)", "starting_structure": "a calculated one from the Alexandria database"}, "values": {"magnetic_order": "antiferromagnetic", "kind_of_order_is_decided_in_this_method": true, "net_moment_μB_per_formula_unit": 0.0, "site_moments_μB": {"Mn": [2.59, -2.59], "Ir": [1.1, -1.1], "O": [0.2, -0.2]}, "with_spin_orbit": {"sizes_of_spin_moments_μB": {"Mn": 2.58, "Ir": 1.02, "O": 0.19}}, "without_it_on_the_same_k_points": {"sizes_of_spin_moments_μB": {"Mn": 2.59, "Ir": 1.1, "O": 0.2}}, "list_of_orders": [{"order": "the ground state's order (spins opposed in all of the Ir–Mn pairs at 2.93 Å and all of the Mn–Mn pairs at 5.84 Å)", "energy_meV_per_magnetic_atom": -124}, {"order": "Ir opposed to Mn (spins opposed in all of the Ir–Mn pairs at 2.93 Å and none of the Mn–Mn pairs at 5.84 Å)", "energy_meV_per_magnetic_atom": -123}, {"order": "spins opposed in 2/3 of the Ir–Mn pairs at 2.93 Å and none of the Mn–Mn pairs at 5.84 Å", "energy_meV_per_magnetic_atom": -91}, {"order": "parallel spins", "energy_meV_per_magnetic_atom": 0}]}, "ground_state": {"method": "r²SCAN+U", "program": "dft", "energy_above_hull_meV_per_atom": 0}, "notes_on_the_results": {"notes": ["By their coarse meshes of k-points, the list's energies can be several meV off.", "Spins are opposed in all of the Ir–Mn pairs at 2.95 Å.", "This is the lowest state found from 14 collinear starts. The list's distances and energies, per Mn or Ir atom, are from rougher runs with fewer k-points, on the structure relaxed from parallel spins. With the two compared states relaxed and with the full k-points, this state lies 138 meV per Mn or Ir atom below parallel spins. The list leaves out further states, from −90 up.", "The crystal has moments on Ir, which has no U, and in our tests on such compounds the gap in r²SCAN+U was typically a third of HSE06's."]}}